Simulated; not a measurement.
{"material": "amorphous SiO₂/largely crystalline HfO₂ with an oxide layer of 50% Dy and 50% Y", "family": "dipole layers between amorphous silica and largely crystalline hafnia", "design": {"dopant": "Dy", "codopant": "Y", "share": 50}, "added_cations_1e14_per_cm2": {"Dy": 3.63, "Y": 3.63}, "method": "Learned potentials made this structure. NEP89 quenched the two films, and PET-MAD relaxed them, and then, with every mass set to 25 u, melted the middle of the stack at 5000 K, held it at 3200 K for 4.5 ps, cooled it to 1400 K in 9 ps and then to 100 K, and relaxed it. r²SCAN in our DFT code at 500 eV (PAW, Γ point, dipole correction) then relaxed it for up to 12 steps, towards 0.12 eV/Å. Atoms tagged 0 stayed where the potentials put them, and those tagged 2 moved as one body. The undoped stacks' and crystalline oxides' values were calculated beforehand in our DFT code, with the same PAW files. A threshold shift is the vacuum step of a blank, which is the same stack with a layer of HfO₂, less this stack's. The learned potential is poor for open 4f shells, so it melted Y in place of Dy, and only the DFT relaxation tells the two apart. There Dy is trivalent, with its 4f electrons held in the core, so their levels are left out of the gap.", "check_against_measurements": "This method missed its check: for six elements, differences between mean shifts were 0.32 V off, where 0.25 was allowed and predicting no change gives 0.44. That supports a large change's direction, and not its size. The other quantities are unchecked. Measured with Dy alone, in other stacks: about −0.25 V from a 1 nm cap, of which an unknown share reached the interface (Van Elshocht et al., Journal of Vacuum Science and Technology B 27, 209, 2009). Measured with Y alone, in other stacks: −0.14 V for 0.1 nm of its oxide, and −0.22 V for 0.7 nm (Zheng et al., IEEE Transactions on Electron Devices, 2022).", "limits": "There is no silicon channel, gate metal or fixed charge, and the layer was put at the interface by hand. The potentials have no explicit long-range electrostatics. PET-MAD's energies favour large dipoles more than r²SCAN's do, so it probably exaggerates differences between layers. The slab's free faces can set its gap. The melt's height is fixed by an assumed volume for each oxide, which the added thickness mostly repeats.", "note": "This is one small glass. Its step scatters from glass to glass by 0.6 to 1.2 V, depending on the layer, so only the mean of many is a prediction. A state's shares are as our DFT code divides it among the atoms, and another division would give other shares.", "caution": "Some of these results are doubtful; see the notes after them.", "zero_of_the_shifts": "The blank only adds HfO₂ to HfO₂, which should shift nothing, yet its vacuum step lies 0.26 ± 0.05 V from that of the stack with no layer, for an unknown cause. So the zero of these shifts is unsure by about that much, and those from the blank were mostly more negative than the measured ones.", "threshold_shift_of_all_cells_V": {"mean": -0.301, "standard_error": 0.07, "cells": 128, "mean_from_the_stack_with_no_layer": -0.036}, "r2SCAN": {"vacuum_step_hafnia_less_silica_eV": -0.921, "slab_gap_eV": 4.395, "highest_filled_state_shares": {"O": 0.95, "Si": 0.0, "Hf": 0.05, "Dy": 0.0, "Y": 0.0}, "lowest_empty_state_shares": {"O": 0.42, "Si": 0.0, "Hf": 0.57, "Dy": 0.0, "Y": 0.0}, "threshold_shift_V": -0.664, "largest_force_left_eV_per_angstrom": 0.094, "dopants": {"Dy": {"effective_coordination_number": 5.1, "oxygen_bond_angstrom": 2.258, "share_of_its_oxygens_on_Si": 0.45, "share_of_its_oxygens_on_Hf": 0.7}, "Y": {"effective_coordination_number": 5.15, "oxygen_bond_angstrom": 2.227, "share_of_its_oxygens_on_Si": 0.63, "share_of_its_oxygens_on_Hf": 0.47}}, "Si_O_Si_bridges": 40, "oxygens_on_one_Si": 16, "O_O_bonds": 0}, "structure_from_the_learned_potentials": {"cell_angstrom": [10.5, 10.5, 29.0], "elements": "O O Si O O O O Si O O O Si O O O Si O Si Si O O O O O O O Si O Si Si O O O Si O O Si O Si O Si O O O O Si O O Si O Si O O O O Si O O Si O O Si Si O O Si Si O Si Si O O O Hf O Hf O Hf Hf Hf Hf Hf O O O O O Hf O O O O O O O Hf O Hf O Hf O Hf O O Hf O Hf O Hf O O O Hf O O O O Hf O O O O O Hf O Hf Hf O O O Hf O Hf O O O O Hf O Hf O O O O Dy O O O O O Y Dy Y O O Dy O O Dy O Y O Y O", "tags": "01110110011110011111010011011001010100000110011000001100011110110000110111122212122222121112121122212221112212111122212212121121121111112222212111111111111111111111", "positions_angstrom": [[8.967, 6.445, 8.132], [4.119, 3.114, 16.449], [10.411, 3.497, 16.055], [5.041, 6.581, 9.84], [9.405, 0.626, 8.018], [1.079, 7.044, 14.287], [9.115, 5.005, 10.222], [9.169, 3.607, 6.263], [5.308, 5.463, 5.304], [7.718, 9.909, 12.742], [5.384, 7.226, 12.457], [8.16, 6.011, 11.081], [3.234, 0.559, 11.305], [7.286, 8.563, 7.896], [1.901, 3.538, 7.545], [1.15, 4.05, 11.719], [8.553, 0.473, 10.493], [2.025, 4.328, 8.938], [9.689, 10.464, 9.48], [2.742, 9.38, 9.535], [4.008, 9.13, 7.385], [3.608, 4.692, 9.05], [6.119, 5.39, 7.737], [0.86, 5.498, 8.805], [1.551, 3.455, 10.222], [6.983, 8.306, 14.814], [3.455, 10.267, 8.38], [6.766, 5.227, 11.359], [2.0, 10.077, 10.799], [6.698, 5.622, 6.185], [3.082, 10.198, 5.223], [0.636, 0.248, 10.196], [2.336, 0.606, 7.556], [7.471, 0.663, 11.698], [7.866, 4.524, 5.838], [10.314, 3.594, 12.429], [9.377, 0.523, 6.391], [7.292, 7.122, 5.829], [1.704, 3.716, 5.942], [3.676, 7.601, 5.089], [1.979, 0.696, 5.962], [1.681, 9.118, 12.056], [7.828, 7.366, 10.256], [3.804, 6.419, 7.269], [4.608, 0.813, 8.903], [4.042, 3.428, 12.273], [5.989, 0.398, 11.044], [8.884, 2.026, 5.939], [8.414, 7.812, 8.806], [9.402, 3.874, 7.848], [4.685, 5.792, 8.46], [0.396, 0.261, 5.814], [1.362, 5.644, 11.661], [1.184, 2.486, 15.835], [2.661, 4.949, 5.38], [9.754, 5.168, 8.753], [0.123, 4.007, 5.581], [0.541, 4.969, 15.678], [6.826, 9.772, 14.1], [4.283, 4.984, 11.95], [8.896, 6.253, 12.477], [7.172, 8.71, 6.262], [0.597, 6.648, 15.752], [4.6, 2.636, 10.985], [8.358, 9.813, 5.893], [4.127, 9.036, 5.768], [3.829, 6.07, 5.686], [2.122, 2.226, 5.386], [5.33, 6.059, 11.361], [4.635, 1.081, 10.552], [5.762, 9.239, 5.596], [9.621, 8.838, 9.212], [9.84, 3.198, 17.524], [5.707, 10.307, 19.361], [10.236, 0.012, 17.663], [3.89, 9.451, 22.376], [0.389, 5.57, 23.856], [2.137, 1.615, 23.479], [5.745, 4.543, 16.244], [7.386, 4.207, 22.386], [5.582, 5.662, 19.791], [2.138, 6.867, 23.484], [9.128, 5.618, 21.904], [7.39, 8.015, 23.911], [9.126, 0.367, 21.893], [0.388, 8.013, 23.907], [3.922, 9.66, 20.253], [0.388, 4.204, 22.381], [5.322, 9.088, 17.848], [6.73, 2.807, 16.252], [7.364, 9.657, 20.377], [5.641, 8.337, 22.095], [7.466, 4.49, 20.302], [2.137, 5.616, 21.901], [2.322, 4.5, 18.117], [2.079, 5.609, 19.682], [7.386, 2.762, 23.908], [7.388, 9.453, 22.376], [9.134, 3.091, 22.092], [8.879, 6.724, 19.92], [9.137, 8.337, 22.092], [0.387, 9.452, 22.378], [7.382, 0.32, 23.85], [9.035, 5.508, 18.486], [5.562, 6.867, 14.429], [0.412, 4.288, 20.281], [9.134, 1.616, 23.478], [5.636, 3.09, 22.095], [2.241, 0.07, 19.76], [5.639, 5.619, 21.902], [2.224, 9.456, 18.033], [4.565, 2.941, 13.72], [9.198, 3.734, 19.406], [3.325, 0.617, 15.593], [3.889, 0.317, 23.849], [2.14, 3.088, 22.089], [0.388, 2.76, 23.902], [9.01, 10.449, 19.548], [5.635, 0.368, 21.891], [3.888, 8.012, 23.906], [5.917, 6.618, 16.696], [2.138, 8.338, 22.092], [6.946, 7.07, 19.461], [5.64, 6.866, 23.489], [6.751, 5.166, 14.53], [1.622, 0.597, 16.628], [5.636, 1.613, 23.479], [0.613, 7.055, 19.475], [3.83, 4.258, 20.283], [0.38, 0.32, 23.849], [0.404, 8.408, 17.89], [8.613, 1.847, 19.292], [3.793, 3.115, 18.491], [0.42, 9.8, 20.198], [3.843, 6.676, 19.308], [5.478, 4.408, 18.267], [7.385, 5.57, 23.866], [9.137, 6.868, 23.488], [3.885, 2.76, 23.908], [3.888, 4.204, 22.383], [2.135, 0.365, 21.896], [4.979, 1.541, 18.936], [3.888, 5.57, 23.858], [4.169, 5.443, 15.214], [7.324, 8.249, 17.206], [2.245, 1.631, 18.564], [1.178, 9.693, 15.399], [5.273, 10.199, 13.825], [9.046, 8.406, 18.769], [9.228, 3.023, 15.094], [2.736, 3.913, 14.957], [2.965, 9.529, 14.078], [8.345, 1.512, 16.796], [9.811, 7.432, 16.381], [2.416, 3.407, 12.644], [3.855, 7.642, 17.233], [7.312, 0.32, 15.246], [7.474, 10.41, 18.035], [8.339, 3.854, 13.29], [7.518, 2.071, 12.448], [0.361, 7.284, 12.367], [4.028, 8.043, 15.075], [5.283, 1.466, 15.22], [1.698, 7.056, 16.895]]}, "structure_after_r2SCAN": {"cell_angstrom": [10.5, 10.5, 29.0], "elements": "O O Si O O O O Si O O O Si O O O Si O Si Si O O O O O O O Si O Si Si O O O Si O O Si O Si O Si O O O O Si O O Si O Si O O O O Si O O Si O O Si Si O O Si Si O Si Si O O O Hf O Hf O Hf Hf Hf Hf Hf O O O O O Hf O O O O O O O Hf O Hf O Hf O Hf O O Hf O Hf O Hf O O O Hf O O O O Hf O O O O O Hf O Hf Hf O O O Hf O Hf O O O O Hf O Hf O O O O Dy O O O O O Y Dy Y O O Dy O O Dy O Y O Y O", "tags": "01110110011110011111010011011001010100000110011000001100011110110000110111122212122222121112121122212221112212111122212212121121121111112222212111111111111111111111", "positions_angstrom": [[8.967, 6.445, 8.132], [4.298, 3.177, 16.408], [10.558, 3.554, 16.024], [5.064, 6.606, 9.817], [9.405, 0.626, 8.018], [1.229, 7.075, 14.262], [9.117, 5.001, 10.218], [9.169, 3.607, 6.263], [5.308, 5.463, 5.304], [7.811, 9.938, 12.704], [5.445, 7.271, 12.428], [8.195, 6.026, 11.085], [3.264, 0.576, 11.296], [7.286, 8.563, 7.896], [1.901, 3.538, 7.545], [1.207, 4.06, 11.711], [8.567, 0.51, 10.462], [2.026, 4.332, 8.937], [9.702, 10.466, 9.474], [2.75, 9.384, 9.538], [4.008, 9.13, 7.385], [3.608, 4.701, 9.048], [6.119, 5.39, 7.737], [0.86, 5.498, 8.805], [1.567, 3.445, 10.214], [7.125, 8.348, 14.79], [3.455, 10.267, 8.38], [6.797, 5.252, 11.357], [2.023, 10.091, 10.802], [6.698, 5.622, 6.185], [3.082, 10.198, 5.223], [0.648, 0.236, 10.194], [2.336, 0.606, 7.556], [7.511, 0.695, 11.683], [7.866, 4.524, 5.838], [10.376, 3.612, 12.424], [9.377, 0.523, 6.391], [7.292, 7.122, 5.829], [1.704, 3.716, 5.942], [3.676, 7.601, 5.089], [1.979, 0.696, 5.962], [1.734, 9.137, 12.065], [7.841, 7.371, 10.258], [3.804, 6.419, 7.269], [4.608, 0.813, 8.903], [4.098, 3.472, 12.226], [6.018, 0.438, 11.049], [8.884, 2.026, 5.939], [8.414, 7.812, 8.806], [9.402, 3.874, 7.848], [4.685, 5.792, 8.46], [0.396, 0.261, 5.814], [1.414, 5.653, 11.617], [1.329, 2.545, 15.794], [2.661, 4.949, 5.38], [9.754, 5.168, 8.753], [0.123, 4.007, 5.581], [0.684, 5.026, 15.663], [6.954, 9.809, 14.082], [4.316, 5.03, 11.902], [8.964, 6.27, 12.461], [7.172, 8.71, 6.262], [0.753, 6.699, 15.735], [4.624, 2.666, 10.938], [8.358, 9.813, 5.893], [4.127, 9.036, 5.768], [3.829, 6.07, 5.686], [2.122, 2.226, 5.386], [5.375, 6.102, 11.339], [4.662, 1.102, 10.539], [5.762, 9.239, 5.596], [9.62, 8.842, 9.204], [10.0, 3.25, 17.493], [5.927, 10.378, 19.303], [10.428, 0.089, 17.619], [4.11, 9.544, 22.325], [0.608, 5.663, 23.805], [2.357, 1.708, 23.429], [5.901, 4.608, 16.206], [7.605, 4.3, 22.335], [5.789, 5.737, 19.737], [2.358, 6.96, 23.433], [9.348, 5.71, 21.854], [7.61, 8.108, 23.86], [9.346, 0.46, 21.842], [0.608, 8.106, 23.856], [4.144, 9.728, 20.205], [0.607, 4.297, 22.331], [5.512, 9.168, 17.792], [6.886, 2.866, 16.187], [7.574, 9.729, 20.329], [5.86, 8.43, 22.045], [7.68, 4.587, 20.251], [2.356, 5.709, 21.85], [2.51, 4.548, 18.068], [2.28, 5.67, 19.629], [7.605, 2.855, 23.858], [7.607, 9.546, 22.326], [9.354, 3.184, 22.042], [9.088, 6.791, 19.873], [9.357, 8.43, 22.042], [0.606, 9.545, 22.327], [7.602, 0.413, 23.8], [9.266, 5.571, 18.446], [5.681, 6.928, 14.4], [0.621, 4.351, 20.232], [9.353, 1.71, 23.428], [5.856, 3.184, 22.044], [2.47, 0.13, 19.706], [5.859, 5.712, 21.852], [2.422, 9.518, 17.983], [4.665, 2.999, 13.66], [9.402, 3.792, 19.371], [3.471, 0.707, 15.515], [4.109, 0.41, 23.798], [2.359, 3.181, 22.039], [0.608, 2.853, 23.851], [9.221, 10.524, 19.501], [5.855, 0.461, 21.84], [4.108, 8.105, 23.856], [6.045, 6.688, 16.654], [2.358, 8.43, 22.041], [7.152, 7.127, 19.351], [5.859, 6.959, 23.438], [6.894, 5.235, 14.499], [1.803, 0.659, 16.587], [5.855, 1.706, 23.428], [0.816, 7.122, 19.44], [4.029, 4.32, 20.233], [0.599, 0.413, 23.798], [0.588, 8.483, 17.853], [8.77, 1.912, 19.242], [3.987, 3.177, 18.452], [0.64, 9.881, 20.141], [4.04, 6.732, 19.26], [5.675, 4.464, 18.233], [7.604, 5.663, 23.816], [9.356, 6.961, 23.438], [4.104, 2.853, 23.858], [4.108, 4.297, 22.332], [2.354, 0.458, 21.846], [5.176, 1.607, 18.901], [4.107, 5.663, 23.807], [4.328, 5.487, 15.156], [7.504, 8.297, 17.167], [2.455, 1.686, 18.512], [1.359, 9.726, 15.393], [5.402, 10.223, 13.806], [9.243, 8.479, 18.728], [9.372, 3.088, 15.065], [2.884, 3.969, 14.94], [3.095, 9.575, 14.033], [8.49, 1.567, 16.758], [9.971, 7.507, 16.344], [2.483, 3.44, 12.632], [4.029, 7.731, 17.209], [7.446, 0.363, 15.215], [7.672, 10.454, 17.991], [8.41, 3.875, 13.293], [7.564, 2.092, 12.455], [0.444, 7.295, 12.37], [4.16, 8.099, 15.057], [5.432, 1.537, 15.136], [1.86, 7.106, 16.868]]}, "notes_on_the_results": {"known_limit": "Where our DFT code holds a lanthanide's 4f shell in the core, it uses pslibrary's PAW files with an added f projector. That projector was set by agreement with VASP, so a repeat in VASP isn't wholly independent. "}, "run_times": ["melt and quench of 2 cells with the learned potential PET-MAD, 64 runs (164 atoms): 2,441 to 5,552 s each on 4 vCPUs (AMD EPYC, Intel Xeon).", "r²SCAN relaxation in our DFT code, 128 runs (164 atoms): 108 to 2,228 s each on 16 vCPUs (AMD EPYC, Intel Xeon).", "HSE06 single point in our DFT code, 4 runs (164 atoms): 458 to 1,429 s each on 16 vCPUs (AMD EPYC, Intel Xeon)."]}